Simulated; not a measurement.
{"formula": "NiRuF6", "space_group": "R-3", "property": "altermagnetism and spin splitting", "method": {"name": "r²SCAN+U (U = 2.4 eV on Ni)", "program": "dft", "known_error": "Its classing of a given order agreed with a second analysis for all 137 antiferromagnets in our tests, so it is as sure as the calculated order and structure."}, "notes": ["These values belong to the calculated collinear order, which may well not be the real one, and another order would have others.", "The remaining notes are on the crystal's structure and ground state.", "r²SCAN+U can choose the wrong magnetic order, or give one to a crystal that really has none."], "caution": "The crystal's structure or ground state is in some doubt; see the notes after the results.", "structure": {"cell": {"a": 4.946, "c": 13.698}, "sites": [["Ni", "3a", 0, 0, 0], ["Ru", "3b", 0, 0, 0.5], ["F", "18f", 0.009, 0.3608, 0.2492]], "relaxed_in": "r²SCAN+U (U = 2.4 eV on Ni)", "starting_structure": "a calculated one, made by putting other elements into a structure from the Materials Project or the Crystallography Open Database and relaxing it with the learned potential PET-OMat"}, "values": {"is_altermagnet": false, "largest_spin_moment_within_a_sphere_μB": 1.73}, "ground_state": {"method": "r²SCAN+U", "program": "dft", "energy_above_hull_meV_per_atom": 0, "magnetic_order": "antiferromagnetic"}, "notes_on_the_results": {"notes": ["In the calculated order, spins are opposed in 2/3 of the Ni–Ru pairs at 3.66 Å and in 2/3 of the Ni–Ni pairs at 4.95 Å. The real crystal's pattern can be another.", "It isn't an altermagnet, since a translation takes one spin's atoms to the other's, which makes the two spins' bands the same at every k-point. None of the orders that were searched is one.", "The remaining notes are on the crystal's structure and ground state.", "In its magnetic order, a distortion strains the crystal by up to 0.8% and shifts atoms by up to 0.02 Å, which is averaged out in the structure that is given.", "The crystal has moments on Ru, which has no U, and in our tests on such compounds the gap in r²SCAN+U was typically a third of HSE06's.", "The ground state leaves out spin–orbit coupling, which is strong on Ru, and can change or remove the moments, and with them the order and any gap."]}}